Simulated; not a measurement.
{"formula": "Mg2PN3", "space_group": "Cmc2_1", "property": "point defect", "of": {"defect": "Si on N's site", "site": ["N", "8b", 0.1405, 0.1968, 0.5498]}, "method": {"name": "HSE06 supercell at one k-point, with the atoms held where r²SCAN left them after a search in PBEsol, and corrected for its size", "program": "VASP 6.6.1, with our DFT code for the band gap and the permittivities, and pydefect 0.10.1 for the correction", "known_error": "Only two deep acceptors' levels were checked, which were 0.06 and 0.13 eV deeper than measured."}, "notes": ["Only the nearest neighbours are listed, so longer bonds may be left out.", "The remaining notes are on the crystal's structure and ground state.", "The gap in r²SCAN is typically 20 to 30% too narrow, by our tests."], "caution": "Some of these results are doubtful; see the notes after them.", "structure": {"cell": {"a": 9.723, "b": 5.653, "c": 4.708}, "sites": [["Mg", "8b", 0.1633, 0.1662, 0], ["P", "4a", 0, 0.338, 0.478], ["N", "4a", 0, 0.3901, 0.1236], ["N", "8b", 0.1405, 0.1968, 0.5498]], "relaxed_in": "r²SCAN", "starting_structure": "a calculated one from the Materials Project"}, "values": {"host_band_gap_eV": 5.06, "stable_charges": [3, 2, 1, 0, -1], "transition_levels": [{"charges": "+3/+2", "above_valence_band_eV": 0.58, "below_conduction_band_eV": 4.49}, {"charges": "+2/+1", "above_valence_band_eV": 1.15, "below_conduction_band_eV": 3.91}, {"charges": "+1/0", "above_valence_band_eV": 1.53, "below_conduction_band_eV": 3.54}, {"charges": "0/-1", "above_valence_band_eV": 2.45, "below_conduction_band_eV": 2.62}]}, "ground_state": {"method": "r²SCAN", "program": "our DFT code", "energy_above_hull_meV_per_atom": 0, "magnetic_order": "none"}, "notes_on_the_results": {"notes": ["Charges from +3 to −1 were calculated, in a supercell of 72 atoms whose images lie 9.7 Å apart. There, at one mean-value k-point, away from Γ, VASP relaxed 15 defect structures with PBEsol, and then, with r²SCAN, the best at each charge that the defect held. A relaxation stops, often at its first step in the second functional, once it is predicted to gain under 4 meV more in the first or 8 meV in the second, and that gain is counted. One that runs out of steps may have up to 50 meV left. The size correction (after Kumagai and Oba) uses a static permittivity of 7.4 to 12.8 by axis. Of two sites it is on the one that is lowest at a charge of −1, by 0.71 eV in PBEsol. Its other charges were started only there, and on another site its levels may differ.", "VASP then ran HSE06 on five of the defect's structures and on the perfect cell, with the atoms held. Those are the states that were stable in r²SCAN or might become so, and the hybrid hasn't tested any other charge. The valence-band top is the perfect cell's highest level, moved by r²SCAN's step from its k-point to the true top, and the gap of 5.1 eV is HSE06's by our DFT code.", "As the Fermi level rises through the gap, the defect's charge goes from +3 to +2, then +1, then 0, then −1. (+3/+2) lies 0.58 eV above the valence-band top and 4.49 eV below the conduction-band bottom. (+2/+1) lies 1.15 eV above the valence-band top and 3.91 eV below the conduction-band bottom. (+1/0) lies 1.53 eV above the valence-band top and 3.54 eV below the conduction-band bottom. (0/−1) lies 2.45 eV above the valence-band top and 2.62 eV below the conduction-band bottom.", "Counting from the valence-band top, the study from r²SCAN's energies, in the same gap, has (+3/+2) at 0.51 eV; (+2/+1) at 1.26 eV; (+1/0) at 1.49 eV; (0/−1) at 2.56 eV.", "At a charge of −1, it has 1 P at 2.05 Å and 4 Mg at 2.31 to 2.64 Å, where N had 1 P at 1.62 Å and 4 Mg at 2.07 to 2.60 Å. At a charge of 0, with one unpaired electron and 50% of the atoms' spin on one Si, it has 1 P at 2.09 Å and 4 Mg at 2.35 to 2.74 Å, where N had 1 P at 1.62 Å and 4 Mg at 2.07 to 2.60 Å, and lies 0.3 Å off the site. At a charge of +1, it has 1 N at 2.08 Å, 1 P at 2.19 Å and 3 Mg at 2.34 to 2.48 Å, where N had 1 P at 1.62 Å and 3 Mg at 2.07 to 2.14 Å, and lies 0.7 Å off the site, and 2 Mg atoms have moved 0.6 to 0.8 Å away from the defect's site. At a charge of +2, with one unpaired electron and 51% of the atoms' spin on one Si, it has 1 N at 1.92 Å and 1 P at 2.25 Å, where N had 1 P at 1.62 Å and 3 Mg at 2.07 to 2.14 Å, and lies 0.8 Å off the site, and one Mg atom has moved 0.9 Å away from the defect's site. At a charge of +3, it has 2 N at 1.92 to 2.11 Å and 1 P at 2.29 Å, where N had 1 P at 1.62 Å and 3 Mg at 2.07 to 2.14 Å, and lies 1.0 Å off the site, and one Mg atom has moved 1.3 Å away from the defect's site.", "HSE06 often makes so wide a gap too narrow, by a few tenths of an eV or, in the widest, by over 2 eV, so levels may lie further from one edge or both than is given, and one just inside the true gap may be missed."]}, "run_times": {"this_property": ["Our DFT code, r²SCAN single point (12 atoms, 72 k-points): 4 s on 4 vCPUs (AMD EPYC).", "Our DFT code, HSE06 single point with band energies (12 atoms, 48 k-points, bands at 5 k-points): 20 s on 16 vCPUs (AMD EPYC).", "Our DFT code, r²SCAN single point with band energies (12 atoms, 126 k-points, bands at 4 k-points): 8 s on 4 vCPUs (AMD EPYC).", "Our DFT code, r²SCAN DFPT Γ-point phonons, permittivity and Born charges with their ground state (12 atoms, 72 k-points, further k-points of its own for the field's response): 19 s on 16 vCPUs (Intel Xeon).", "pydefect, finite-size charge corrections, 20 runs: 2 to 3 s each on 4 vCPUs, summing to 42 s.", "Its runs, timed or not, include those on the perfect crystal, and the semilocal search for the defect's structures."]}}